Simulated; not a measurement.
{"formula": "Pd2HfF8", "space_group": "C2/m", "property": "magnetic ground state among collinear orders", "method": {"name": "r²SCAN", "program": "dft", "known_error": "On insulators without a U in our tests, it told rightly whether a magnet has a net moment or is an antiferromagnet in 124 of 135, missed measured ordered moments by 0.4 μB on average, and gave an order to 9 of 22 that really have none. Its competing phases and elements may have used any of our builds. Put on one zero, their energies agreed within 0.13 meV per atom in nine of ten, but about one magnetic run in fifty ended in another state."}, "notes": ["The moments are spins alone, and a site's is that within a sphere whose radius is about 0.4 of its atom's shortest bond.", "A label such as F1 counts that element's sites, in the structure's order.", "The values with spin–orbit coupling rest on a further run, with no atom moved and the spins started along c. All the others leave it out."], "caution": "Some of these results are doubtful; see the notes after them.", "structure": {"cell": {"a": 9.631, "b": 7.233, "c": 4.443, "beta": 96.59}, "sites": [["Pd", "4i", 0.377, 0, 0.7351], ["Hf", "2a", 0, 0, 0], ["F", "4i", 0.1534, 0, 0.7352], ["F", "4i", 0.3969, 0, 0.2407], ["F", "8j", 0.1057, 0.2013, 0.2388]], "relaxed_in": "r²SCAN", "starting_structure": "a calculated one from the Alexandria database"}, "values": {"magnetic_order": "antiferromagnetic", "kind_of_order_is_decided_in_this_method": true, "net_moment_μB_per_formula_unit": 0.0, "site_moments_μB": {"Pd": [1.39, -1.39], "F1": [0.05, -0.05], "F2": [0.09, -0.09], "F3": [0.05, -0.05]}, "with_spin_orbit": {"sizes_of_spin_moments_μB": {"Pd": 1.38}}, "without_it_on_the_same_k_points": {"sizes_of_spin_moments_μB": {"Pd": 1.39}}, "list_of_orders": [{"order": "the ground state's order (spins opposed in none of the Pd–Pd pairs at 3.19 Å, all at 3.39 Å, all at 4.48 Å and half at 4.64 Å)", "energy_meV_per_magnetic_atom": -78}, {"order": "spins opposed in none of the Pd–Pd pairs at 3.19 Å, all at 3.39 Å, all at 4.48 Å and none at 4.64 Å", "energy_meV_per_magnetic_atom": -75}, {"order": "spins opposed in none of the Pd–Pd pairs at 3.19 Å, all at 3.39 Å, all at 4.48 Å and all at 4.64 Å", "energy_meV_per_magnetic_atom": -75}, {"order": "spins opposed in all of the Pd–Pd pairs at 3.19 Å, none at 3.39 Å, all at 4.48 Å and all at 4.64 Å", "energy_meV_per_magnetic_atom": -72}, {"order": "parallel spins", "energy_meV_per_magnetic_atom": 0}]}, "ground_state": {"method": "r²SCAN", "program": "dft", "energy_above_hull_meV_per_atom": 69}, "notes_on_the_results": {"notes": ["By their coarse meshes of k-points, the list's energies can be several meV off.", "Spins are parallel out to 3.14 Å, and opposed in all of the Pd–Pd pairs at 3.33 Å and in all at 4.44 Å. The spins form (1 1 −1) layers 1.0 to 2.6 Å apart, two up and two down. The pairs that F bridges at over 140° are Pd–F–Pd at 4.44 Å (170°), all opposed.", "This is the lowest state found from 13 collinear starts. The list's distances and energies, per Pd, are from rougher runs with fewer k-points, on the structure relaxed from parallel spins. With the two compared states relaxed and with the full k-points, this state lies 85 meV per Pd below parallel spins. The list leaves out further states, from −72 up.", "Without a U, the gap in r²SCAN of a compound with moments on an open d shell can be several times too narrow."]}}